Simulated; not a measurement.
{"formula": "HfPd", "space_group": "Pm-3m", "property": "electron–phonon coupling and superconductivity", "method": {"name": "An attempt at harmonic phonons and their coupling to the electrons by linear response in PBEsol, with spin–orbit coupling", "program": "dft", "known_error": "In our tests on 11 heavy superconductors it gave 0.4 to 3.4 times the measured transition temperatures, and typically 0.8 times."}, "notes": ["The second relaxation has no spin–orbit coupling.", "It's in PBEsol since we don't run r²SCAN's linear response with spin–orbit coupling."], "structure": {"cell": {"a": 3.309}, "sites": [["Hf", "1a", 0, 0, 0], ["Pd", "1b", 0.5, 0.5, 0.5]], "relaxed_in": "r²SCAN", "starting_structure": "a calculated one from the Open Quantum Materials Database"}, "values": {"electron_phonon_coupling_lambda": null, "superconducting_temperature_K": null}, "ground_state": {"method": "r²SCAN", "program": "dft", "energy_above_hull_meV_per_atom": 87, "magnetic_order": "none"}, "notes_on_the_results": {"notes": ["No value is given. In PBEsol it has an imaginary harmonic phonon, of 5.5i meV at q = (0.33, 0.33, 0) in the reciprocal axes of the cell that is given. The crystal may distort, or be held by its atoms' own motion, or the functional may be wrong. In that phonon, Pd has 82% of the atoms' mean square displacement and Hf 18%. Of the mean square motion between Pd and its nearest neighbours (Hf), 10% is along the bonds and the rest across them. For the linear response, the crystal was first relaxed again in PBEsol, where its volume is 2.1% smaller.", "The remaining notes are on the crystal's structure and ground state.", "The crystal lies 87 meV per atom above another structure of this formula, one built by analogy in space group Cmcm."]}, "run_times": {"this_property": ["PBEsol single point (2 atoms, 256 k-points): 2 s on 4 vCPUs (AMD EPYC).", "PBEsol relaxation, 2 runs (2 atoms): 9 s (2,916 k-points, 5 steps) and 9 s (5,488 k-points, 2 steps) on 4 vCPUs (Intel Xeon).", "PBEsol+SOC DFPT electron–phonon coupling with its ground state, Boltzmann resistivity and Eliashberg equations, stopped early after an imaginary phonon (2 atoms, 1,458 k-points, 54-point q-mesh): 1.8 min on 60 vCPUs (Intel Xeon).", "Together these used 1.9 vCPU-hours."]}}